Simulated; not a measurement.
{"formula": "KMoP2O7", "space_group": "P2_1/c", "property": "infrared spectrum", "method": {"name": "r²SCAN+U (U = 2.7 eV on Mo), from the harmonic vibrations at Γ and the Born charges, with those charges from Berry phases, and with the electronic permittivity in HSE06", "program": "dft", "known_error": "In our tests of r²SCAN on 200 measured infrared and Raman lines of 41 crystals, half of the frequencies were within 1.6% and nine in ten within 7%, soft ones worst, but no intensity was compared with a measurement; none of those tests was on a magnet."}, "notes": ["In our tests HSE06's electronic permittivity was 5% below the measured one in MnO, and 7 to 25% below PBEsol+U's in four oxides.", "By symmetry, the optical modes are 33Ag + 33Bg, seen in Raman spectra alone; and 32Au + 31Bu, seen in infrared spectra alone.", "Only a few kinds of bond are examined in naming a mode's motion, so it may also stretch others.", "The lines are at their harmonic, transverse frequencies. Stability away from Γ wasn't calculated. Intensities are areas, averaged over directions and for a mole of the formula as it's written. A relative one has the largest as 100, and is null where symmetry forbids the line. Brackets give the direction of the field that is absorbed. Only the main shares of the kinetic energy are given.", "The remaining notes are on the crystal's structure and ground state.", "The gap in r²SCAN+U may be too narrow, but a U on Mo or W can also open a gap in a crystal that is really a metal.", "r²SCAN+U can choose the wrong magnetic order, or give one to a crystal that really has none."], "caution": "Some of these results are doubtful; see the notes after them.", "values": {"infrared_active_lines": 63, "strongest_line_cm-1": 1160, "its_intensity_km_per_mol": 1286, "total_intensity_km_per_mol": 8382, "highest_polar_longitudinal_frequency_cm-1": 1279, "lines": [{"frequency_cm-1": 50, "symmetry": "Bg", "relative_intensity": null, "raman_active": true, "kinetic_energy": "O 73%", "motion": "turns P₂O₇ groups"}, {"frequency_cm-1": 66, "symmetry": "Au (∥ b)", "relative_intensity": 2, "raman_active": false, "kinetic_energy": "K 56%, O 32%"}, {"frequency_cm-1": 68, "symmetry": "Bg", "relative_intensity": null, "raman_active": true, "kinetic_energy": "O 54%, Mo 21%, K 19%"}, {"frequency_cm-1": 69, "symmetry": "Ag", "relative_intensity": null, "raman_active": true, "kinetic_energy": "O 41%, K 32%, Mo 16%"}, {"frequency_cm-1": 75, "symmetry": "Ag", "relative_intensity": null, "raman_active": true, "kinetic_energy": "K 72%"}, {"frequency_cm-1": 78, "symmetry": "Bu (⊥ b)", "relative_intensity": 1, "raman_active": false, "kinetic_energy": "K 95%"}, {"frequency_cm-1": 81, "symmetry": "Au (∥ b)", "relative_intensity": 0, "raman_active": false, "kinetic_energy": "O 55%, Mo 21%"}, {"frequency_cm-1": 84, "symmetry": "Bg", "relative_intensity": null, "raman_active": true, "kinetic_energy": "K 69%, O 23%"}, {"frequency_cm-1": 86, "symmetry": "Ag", "relative_intensity": null, "raman_active": true, "kinetic_energy": "O 41%, Mo 27%, K 17%"}, {"frequency_cm-1": 90, "symmetry": "Au (∥ b)", "relative_intensity": 0, "raman_active": false, "kinetic_energy": "O 54%, P 22%"}, {"frequency_cm-1": 95, "symmetry": "Ag", "relative_intensity": null, "raman_active": true, "kinetic_energy": "O 43%, K 23%, P 20%"}, {"frequency_cm-1": 99, "symmetry": "Bg", "relative_intensity": null, "raman_active": true, "kinetic_energy": "K 62%, O 20%"}, {"frequency_cm-1": 104, "symmetry": "Ag", "relative_intensity": null, "raman_active": true, "kinetic_energy": "K 61%, O 32%"}, {"frequency_cm-1": 104, "symmetry": "Au (∥ b)", "relative_intensity": 0, "raman_active": false, "kinetic_energy": "K 59%, O 29%"}, {"frequency_cm-1": 106, "symmetry": "Bu (⊥ b)", "relative_intensity": 2, "raman_active": false, "kinetic_energy": "K 84%"}, {"frequency_cm-1": 116, "symmetry": "Au (∥ b)", "relative_intensity": 0, "raman_active": false, "kinetic_energy": "K 47%, O 38%"}, {"frequency_cm-1": 122, "symmetry": "Ag", "relative_intensity": null, "raman_active": true, "kinetic_energy": "O 49%, K 31%"}, {"frequency_cm-1": 123, "symmetry": "Bg", "relative_intensity": null, "raman_active": true, "kinetic_energy": "O 53%, K 20%, Mo 20%"}, {"frequency_cm-1": 127, "symmetry": "Au (∥ b)", "relative_intensity": 0, "raman_active": false, "kinetic_energy": "K 58%, O 31%"}, {"frequency_cm-1": 127, "symmetry": "Bu (⊥ b)", "relative_intensity": 3, "raman_active": false, "kinetic_energy": "K 65%, O 28%"}, {"frequency_cm-1": 135, "symmetry": "Bg", "relative_intensity": null, "raman_active": true, "kinetic_energy": "K 52%, O 29%"}, {"frequency_cm-1": 138, "symmetry": "Ag", "relative_intensity": null, "raman_active": true, "kinetic_energy": "O 39%, K 38%"}, {"frequency_cm-1": 140, "symmetry": "Bg", "relative_intensity": null, "raman_active": true, "kinetic_energy": "K 48%, O 27%, Mo 20%"}, {"frequency_cm-1": 146, "symmetry": "Bu (⊥ b)", "relative_intensity": 0, "raman_active": false, "kinetic_energy": "O 69%, P 16%"}, {"frequency_cm-1": 151, "symmetry": "Bu (⊥ b)", "relative_intensity": 0, "raman_active": false, "kinetic_energy": "O 83%"}, {"frequency_cm-1": 155, "symmetry": "Ag", "relative_intensity": null, "raman_active": true, "kinetic_energy": "O 69%, K 18%"}, {"frequency_cm-1": 156, "symmetry": "Au (∥ b)", "relative_intensity": 0, "raman_active": false, "kinetic_energy": "O 78%", "motion": "bends P₂O₇ groups"}, {"frequency_cm-1": 160, "symmetry": "Bg", "relative_intensity": null, "raman_active": true, "kinetic_energy": "O 57%, P 28%", "motion": "shifts P₂O₇ groups"}, {"frequency_cm-1": 161, "symmetry": "Bu (⊥ b)", "relative_intensity": 0, "raman_active": false, "kinetic_energy": "O 75%"}, {"frequency_cm-1": 163, "symmetry": "Au (∥ b)", "relative_intensity": 0, "raman_active": false, "kinetic_energy": "O 71%, K 18%"}, {"frequency_cm-1": 168, "symmetry": "Ag", "relative_intensity": null, "raman_active": true, "kinetic_energy": "O 76%, P 16%"}, {"frequency_cm-1": 172, "symmetry": "Bu (⊥ b)", "relative_intensity": 0, "raman_active": false, "kinetic_energy": "O 84%", "motion": "bends P₂O₇ groups"}, {"frequency_cm-1": 173, "symmetry": "Bg", "relative_intensity": null, "raman_active": true, "kinetic_energy": "O 58%, P 28%", "motion": "shifts P₂O₇ groups"}, {"frequency_cm-1": 186, "symmetry": "Bg", "relative_intensity": null, "raman_active": true, "kinetic_energy": "O 82%", "motion": "bends P₂O₇ groups"}, {"frequency_cm-1": 187, "symmetry": "Bu (⊥ b)", "relative_intensity": 0, "raman_active": false, "kinetic_energy": "O 63%, Mo 21%"}, {"frequency_cm-1": 195, "symmetry": "Ag", "relative_intensity": null, "raman_active": true, "kinetic_energy": "O 46%, Mo 45%"}, {"frequency_cm-1": 196, "symmetry": "Au (∥ b)", "relative_intensity": 0, "raman_active": false, "kinetic_energy": "O 50%, Mo 36%"}, {"frequency_cm-1": 203, "symmetry": "Ag", "relative_intensity": null, "raman_active": true, "kinetic_energy": "O 68%, Mo 25%", "motion": "bends P₂O₇ groups"}, {"frequency_cm-1": 209, "symmetry": "Au (∥ b)", "relative_intensity": 0, "raman_active": false, "kinetic_energy": "Mo 46%, O 44%"}, {"frequency_cm-1": 220, "symmetry": "Au (∥ b)", "relative_intensity": 0, "raman_active": false, "kinetic_energy": "O 76%, Mo 17%"}, {"frequency_cm-1": 221, "symmetry": "Bu (⊥ b)", "relative_intensity": 0, "raman_active": false, "kinetic_energy": "O 70%, Mo 19%"}, {"frequency_cm-1": 223, "symmetry": "Bg", "relative_intensity": null, "raman_active": true, "kinetic_energy": "O 48%, Mo 46%"}, {"frequency_cm-1": 250, "symmetry": "Bu (⊥ b)", "relative_intensity": 1, "raman_active": false, "kinetic_energy": "Mo 67%, O 29%"}, {"frequency_cm-1": 252, "symmetry": "Ag", "relative_intensity": null, "raman_active": true, "kinetic_energy": "O 56%, Mo 33%"}, {"frequency_cm-1": 253, "symmetry": "Bg", "relative_intensity": null, "raman_active": true, "kinetic_energy": "Mo 56%, O 36%"}, {"frequency_cm-1": 281, "symmetry": "Ag", "relative_intensity": null, "raman_active": true, "kinetic_energy": "O 72%, Mo 18%"}, {"frequency_cm-1": 281, "symmetry": "Au (∥ b)", "relative_intensity": 0, "raman_active": false, "kinetic_energy": "O 50%, Mo 33%, P 16%"}, {"frequency_cm-1": 285, "symmetry": "Bu (⊥ b)", "relative_intensity": 4, "raman_active": false, "kinetic_energy": "O 70%, Mo 18%", "motion": "bends P₂O₇ groups"}, {"frequency_cm-1": 288, "symmetry": "Bg", "relative_intensity": null, "raman_active": true, "kinetic_energy": "O 58%, Mo 24%, P 17%"}, {"frequency_cm-1": 293, "symmetry": "Au (∥ b)", "relative_intensity": 7, "raman_active": false, "kinetic_energy": "O 72%"}, {"frequency_cm-1": 302, "symmetry": "Bu (⊥ b)", "relative_intensity": 7, "raman_active": false, "kinetic_energy": "O 71%, Mo 19%", "motion": "bends P₂O₇ groups"}, {"frequency_cm-1": 302, "symmetry": "Ag", "relative_intensity": null, "raman_active": true, "kinetic_energy": "O 56%, Mo 26%, P 17%"}, {"frequency_cm-1": 303, "symmetry": "Bg", "relative_intensity": null, "raman_active": true, "kinetic_energy": "O 74%, Mo 18%", "motion": "bends P₂O₇ groups"}, {"frequency_cm-1": 313, "symmetry": "Au (∥ b)", "relative_intensity": 0, "raman_active": false, "kinetic_energy": "O 83%", "motion": "bends P₂O₇ groups"}, {"frequency_cm-1": 313, "symmetry": "Bu (⊥ b)", "relative_intensity": 14, "raman_active": false, "kinetic_energy": "O 63%, Mo 29%"}, {"frequency_cm-1": 320, "symmetry": "Bg", "relative_intensity": null, "raman_active": true, "kinetic_energy": "O 87%", "motion": "bends P₂O₇ groups"}, {"frequency_cm-1": 325, "symmetry": "Bu (⊥ b)", "relative_intensity": 0, "raman_active": false, "kinetic_energy": "O 86%", "motion": "bends P₂O₇ groups"}, {"frequency_cm-1": 329, "symmetry": "Ag", "relative_intensity": null, "raman_active": true, "kinetic_energy": "O 90%", "motion": "bends P₂O₇ groups"}, {"frequency_cm-1": 344, "symmetry": "Ag", "relative_intensity": null, "raman_active": true, "kinetic_energy": "O 83%", "motion": "bends P₂O₇ groups"}, {"frequency_cm-1": 346, "symmetry": "Bg", "relative_intensity": null, "raman_active": true, "kinetic_energy": "O 82%, P 16%", "motion": "bends P₂O₇ groups"}, {"frequency_cm-1": 353, "symmetry": "Au (∥ b)", "relative_intensity": 0, "raman_active": false, "kinetic_energy": "O 85%", "motion": "bends P₂O₇ groups"}, {"frequency_cm-1": 361, "symmetry": "Ag", "relative_intensity": null, "raman_active": true, "kinetic_energy": "O 77%, Mo 17%", "motion": "stretches Mo–O"}, {"frequency_cm-1": 361, "symmetry": "Au (∥ b)", "relative_intensity": 20, "raman_active": false, "kinetic_energy": "O 71%, Mo 21%", "motion": "stretches Mo–O"}, {"frequency_cm-1": 363, "symmetry": "Bg", "relative_intensity": null, "raman_active": true, "kinetic_energy": "O 73%, Mo 18%", "motion": "stretches Mo–O"}, {"frequency_cm-1": 364, "symmetry": "Bu (⊥ b)", "relative_intensity": 12, "raman_active": false, "kinetic_energy": "O 71%, Mo 21%", "motion": "stretches Mo–O"}, {"frequency_cm-1": 410, "symmetry": "Ag", "relative_intensity": null, "raman_active": true, "kinetic_energy": "O 83%", "motion": "bends P₂O₇ groups"}, {"frequency_cm-1": 413, "symmetry": "Au (∥ b)", "relative_intensity": 6, "raman_active": false, "kinetic_energy": "O 86%", "motion": "bends P₂O₇ groups"}, {"frequency_cm-1": 416, "symmetry": "Bu (⊥ b)", "relative_intensity": 0, "raman_active": false, "kinetic_energy": "O 92%", "motion": "bends P₂O₇ groups"}, {"frequency_cm-1": 418, "symmetry": "Bg", "relative_intensity": null, "raman_active": true, "kinetic_energy": "O 92%", "motion": "bends P₂O₇ groups"}, {"frequency_cm-1": 426, "symmetry": "Au (∥ b)", "relative_intensity": 2, "raman_active": false, "kinetic_energy": "O 84%", "motion": "bends P₂O₇ groups"}, {"frequency_cm-1": 426, "symmetry": "Bg", "relative_intensity": null, "raman_active": true, "kinetic_energy": "O 87%", "motion": "bends P₂O₇ groups"}, {"frequency_cm-1": 428, "symmetry": "Ag", "relative_intensity": null, "raman_active": true, "kinetic_energy": "O 90%", "motion": "bends P₂O₇ groups"}, {"frequency_cm-1": 429, "symmetry": "Bu (⊥ b)", "relative_intensity": 2, "raman_active": false, "kinetic_energy": "O 85%", "motion": "bends P₂O₇ groups"}, {"frequency_cm-1": 462, "symmetry": "Bu (⊥ b)", "relative_intensity": 2, "raman_active": false, "kinetic_energy": "O 75%, P 24%", "motion": "bends P₂O₇ groups"}, {"frequency_cm-1": 463, "symmetry": "Ag", "relative_intensity": null, "raman_active": true, "kinetic_energy": "O 74%, P 23%", "motion": "bends P₂O₇ groups"}, {"frequency_cm-1": 469, "symmetry": "Bg", "relative_intensity": null, "raman_active": true, "kinetic_energy": "O 79%, P 20%", "motion": "bends P₂O₇ groups"}, {"frequency_cm-1": 472, "symmetry": "Au (∥ b)", "relative_intensity": 0, "raman_active": false, "kinetic_energy": "O 76%, P 20%", "motion": "bends P₂O₇ groups"}, {"frequency_cm-1": 481, "symmetry": "Bu (⊥ b)", "relative_intensity": 6, "raman_active": false, "kinetic_energy": "O 66%, P 32%", "motion": "bends P₂O₇ groups"}, {"frequency_cm-1": 483, "symmetry": "Au (∥ b)", "relative_intensity": 0, "raman_active": false, "kinetic_energy": "O 69%, P 31%", "motion": "bends P₂O₇ groups"}, {"frequency_cm-1": 498, "symmetry": "Ag", "relative_intensity": null, "raman_active": true, "kinetic_energy": "O 71%, P 26%", "motion": "bends P₂O₇ groups"}, {"frequency_cm-1": 501, "symmetry": "Bg", "relative_intensity": null, "raman_active": true, "kinetic_energy": "O 70%, P 27%", "motion": "bends P₂O₇ groups"}, {"frequency_cm-1": 545, "symmetry": "Bu (⊥ b)", "relative_intensity": 25, "raman_active": false, "kinetic_energy": "O 63%, P 35%", "motion": "bends P₂O₇ groups"}, {"frequency_cm-1": 545, "symmetry": "Ag", "relative_intensity": null, "raman_active": true, "kinetic_energy": "O 62%, P 34%", "motion": "bends P₂O₇ groups"}, {"frequency_cm-1": 547, "symmetry": "Bg", "relative_intensity": null, "raman_active": true, "kinetic_energy": "O 62%, P 35%", "motion": "bends P₂O₇ groups"}, {"frequency_cm-1": 547, "symmetry": "Au (∥ b)", "relative_intensity": 0, "raman_active": false, "kinetic_energy": "O 62%, P 34%", "motion": "bends P₂O₇ groups"}, {"frequency_cm-1": 567, "symmetry": "Au (∥ b)", "relative_intensity": 6, "raman_active": false, "kinetic_energy": "O 74%, P 25%", "motion": "bends P₂O₇ groups"}, {"frequency_cm-1": 574, "symmetry": "Bu (⊥ b)", "relative_intensity": 10, "raman_active": false, "kinetic_energy": "O 79%, P 21%", "motion": "bends P₂O₇ groups"}, {"frequency_cm-1": 574, "symmetry": "Ag", "relative_intensity": null, "raman_active": true, "kinetic_energy": "O 74%, P 24%", "motion": "bends P₂O₇ groups"}, {"frequency_cm-1": 575, "symmetry": "Bg", "relative_intensity": null, "raman_active": true, "kinetic_energy": "O 80%, P 20%", "motion": "bends P₂O₇ groups"}, {"frequency_cm-1": 590, "symmetry": "Bu (⊥ b)", "relative_intensity": 11, "raman_active": false, "kinetic_energy": "O 69%, P 28%", "motion": "bends P₂O₇ groups"}, {"frequency_cm-1": 590, "symmetry": "Au (∥ b)", "relative_intensity": 0, "raman_active": false, "kinetic_energy": "O 73%, P 26%", "motion": "bends P₂O₇ groups"}, {"frequency_cm-1": 594, "symmetry": "Bg", "relative_intensity": null, "raman_active": true, "kinetic_energy": "O 73%, P 23%", "motion": "bends P₂O₇ groups"}, {"frequency_cm-1": 595, "symmetry": "Ag", "relative_intensity": null, "raman_active": true, "kinetic_energy": "O 77%, P 22%", "motion": "bends P₂O₇ groups"}, {"frequency_cm-1": 642, "symmetry": "Bu (⊥ b)", "relative_intensity": 3, "raman_active": false, "kinetic_energy": "O 77%, P 21%", "motion": "bends P₂O₇ groups"}, {"frequency_cm-1": 644, "symmetry": "Au (∥ b)", "relative_intensity": 0, "raman_active": false, "kinetic_energy": "O 73%, P 24%", "motion": "bends P₂O₇ groups"}, {"frequency_cm-1": 648, "symmetry": "Ag", "relative_intensity": null, "raman_active": true, "kinetic_energy": "O 73%, P 23%", "motion": "bends P₂O₇ groups"}, {"frequency_cm-1": 651, "symmetry": "Bg", "relative_intensity": null, "raman_active": true, "kinetic_energy": "O 75%, P 23%", "motion": "bends P₂O₇ groups"}, {"frequency_cm-1": 754, "symmetry": "Au (∥ b)", "relative_intensity": 4, "raman_active": false, "kinetic_energy": "O 50%, P 50%", "motion": "stretches P–O symmetrically"}, {"frequency_cm-1": 760, "symmetry": "Bu (⊥ b)", "relative_intensity": 5, "raman_active": false, "kinetic_energy": "O 50%, P 49%", "motion": "stretches P–O symmetrically"}, {"frequency_cm-1": 762, "symmetry": "Ag", "relative_intensity": null, "raman_active": true, "kinetic_energy": "O 51%, P 49%", "motion": "stretches P–O symmetrically"}, {"frequency_cm-1": 770, "symmetry": "Bg", "relative_intensity": null, "raman_active": true, "kinetic_energy": "O 53%, P 47%", "motion": "stretches P–O symmetrically"}, {"frequency_cm-1": 903, "symmetry": "Au (∥ b)", "relative_intensity": 1, "raman_active": false, "kinetic_energy": "O 79%, P 21%", "motion": "stretches P–O antisymmetrically"}, {"frequency_cm-1": 905, "symmetry": "Ag", "relative_intensity": null, "raman_active": true, "kinetic_energy": "O 78%, P 22%", "motion": "stretches P–O antisymmetrically"}, {"frequency_cm-1": 906, "symmetry": "Bg", "relative_intensity": null, "raman_active": true, "kinetic_energy": "O 79%, P 21%", "motion": "stretches P–O antisymmetrically"}, {"frequency_cm-1": 907, "symmetry": "Bu (⊥ b)", "relative_intensity": 82, "raman_active": false, "kinetic_energy": "O 79%, P 21%", "motion": "stretches P–O antisymmetrically"}, {"frequency_cm-1": 1013, "symmetry": "Ag", "relative_intensity": null, "raman_active": true, "kinetic_energy": "O 94%", "motion": "stretches P–O"}, {"frequency_cm-1": 1013, "symmetry": "Au (∥ b)", "relative_intensity": 3, "raman_active": false, "kinetic_energy": "O 94%", "motion": "stretches P–O"}, {"frequency_cm-1": 1019, "symmetry": "Bu (⊥ b)", "relative_intensity": 0, "raman_active": false, "kinetic_energy": "O 94%", "motion": "stretches P–O"}, {"frequency_cm-1": 1020, "symmetry": "Bg", "relative_intensity": null, "raman_active": true, "kinetic_energy": "O 95%", "motion": "stretches P–O"}, {"frequency_cm-1": 1048, "symmetry": "Bu (⊥ b)", "relative_intensity": 14, "raman_active": false, "kinetic_energy": "O 76%, P 24%", "motion": "stretches P–O"}, {"frequency_cm-1": 1054, "symmetry": "Au (∥ b)", "relative_intensity": 98, "raman_active": false, "kinetic_energy": "O 70%, P 30%", "motion": "stretches P–O"}, {"frequency_cm-1": 1055, "symmetry": "Ag", "relative_intensity": null, "raman_active": true, "kinetic_energy": "O 67%, P 33%", "motion": "stretches P–O"}, {"frequency_cm-1": 1065, "symmetry": "Bg", "relative_intensity": null, "raman_active": true, "kinetic_energy": "O 76%, P 23%", "motion": "stretches P–O"}, {"frequency_cm-1": 1072, "symmetry": "Au (∥ b)", "relative_intensity": 31, "raman_active": false, "kinetic_energy": "O 67%, P 33%", "motion": "stretches P–O"}, {"frequency_cm-1": 1072, "symmetry": "Bg", "relative_intensity": null, "raman_active": true, "kinetic_energy": "O 61%, P 39%", "motion": "stretches P–O antisymmetrically"}, {"frequency_cm-1": 1075, "symmetry": "Ag", "relative_intensity": null, "raman_active": true, "kinetic_energy": "O 64%, P 36%", "motion": "stretches P–O antisymmetrically"}, {"frequency_cm-1": 1075, "symmetry": "Bu (⊥ b)", "relative_intensity": 48, "raman_active": false, "kinetic_energy": "O 61%, P 39%", "motion": "stretches P–O antisymmetrically"}, {"frequency_cm-1": 1096, "symmetry": "Au (∥ b)", "relative_intensity": 33, "raman_active": false, "kinetic_energy": "O 64%, P 36%", "motion": "stretches P–O antisymmetrically"}, {"frequency_cm-1": 1102, "symmetry": "Ag", "relative_intensity": null, "raman_active": true, "kinetic_energy": "O 66%, P 34%", "motion": "stretches P–O"}, {"frequency_cm-1": 1122, "symmetry": "Bu (⊥ b)", "relative_intensity": 53, "raman_active": false, "kinetic_energy": "O 62%, P 38%", "motion": "stretches P–O antisymmetrically"}, {"frequency_cm-1": 1132, "symmetry": "Bg", "relative_intensity": null, "raman_active": true, "kinetic_energy": "O 61%, P 39%", "motion": "stretches P–O antisymmetrically"}, {"frequency_cm-1": 1134, "symmetry": "Ag", "relative_intensity": null, "raman_active": true, "kinetic_energy": "O 60%, P 40%", "motion": "stretches P–O antisymmetrically"}, {"frequency_cm-1": 1148, "symmetry": "Au (∥ b)", "relative_intensity": 0, "raman_active": false, "kinetic_energy": "O 61%, P 39%", "motion": "stretches P–O antisymmetrically"}, {"frequency_cm-1": 1160, "symmetry": "Bu (⊥ b)", "relative_intensity": 100, "raman_active": false, "kinetic_energy": "O 62%, P 38%", "motion": "stretches P–O antisymmetrically"}, {"frequency_cm-1": 1171, "symmetry": "Bg", "relative_intensity": null, "raman_active": true, "kinetic_energy": "O 60%, P 40%", "motion": "stretches P–O antisymmetrically"}, {"frequency_cm-1": 1197, "symmetry": "Ag", "relative_intensity": null, "raman_active": true, "kinetic_energy": "O 65%, P 35%", "motion": "stretches P–O antisymmetrically"}, {"frequency_cm-1": 1229, "symmetry": "Bu (⊥ b)", "relative_intensity": 23, "raman_active": false, "kinetic_energy": "O 64%, P 36%", "motion": "stretches P–O antisymmetrically"}, {"frequency_cm-1": 1236, "symmetry": "Bg", "relative_intensity": null, "raman_active": true, "kinetic_energy": "O 63%, P 37%", "motion": "stretches P–O antisymmetrically"}, {"frequency_cm-1": 1255, "symmetry": "Au (∥ b)", "relative_intensity": 0, "raman_active": false, "kinetic_energy": "O 65%, P 35%", "motion": "stretches P–O antisymmetrically"}]}, "structure": {"cell": {"a": 7.395, "b": 10.463, "c": 8.411, "beta": 107.02}, "sites": [["K", "4e", 0.1738, 0.1753, 0.0591], ["Mo", "4e", 0.2333, 0.5996, 0.2602], ["P", "4e", 0.1318, 0.6011, 0.8259], ["P", "4e", 0.445, 0.6404, 0.6961], ["O", "4e", 0.0102, 0.0017, 0.2171], ["O", "4e", 0.0728, 0.7317, 0.7462], ["O", "4e", 0.1295, 0.5972, 0.0028], ["O", "4e", 0.3203, 0.6059, 0.5245], ["O", "4e", 0.345, 0.5739, 0.8229], ["O", "4e", 0.3574, 0.0847, 0.761], ["O", "4e", 0.4603, 0.7172, 0.2378]], "relaxed_in": "r²SCAN+U (U = 2.7 eV on Mo)", "starting_structure": "a measured one from the Crystallography Open Database"}, "ground_state": {"method": "r²SCAN+U", "program": "dft", "energy_above_hull_meV_per_atom": 0, "magnetic_order": "antiferromagnetic"}, "notes_on_the_results": {"notes": ["The second strongest line, at 1054 cm⁻¹, is 98% as strong as the strongest, so a small error could make them change places.", "The Born charges, as means over directions and each element's atoms, are 1.23 for K, 3.49 for Mo, 3.75 for P and −1.75 for O. A line's dipole needn't follow from the mean Born charges, since their principal values run from 2.96 to 4.40 for P and from −3.34 to −0.83 for O."]}, "run_times": {"this_property": ["r²SCAN+U finite-difference Γ-point phonons with their ground state (88 atoms, 12 k-points, spin-polarised): 4.4 h on 16 vCPUs (Intel Xeon).", "r²SCAN+U single point with Berry-phase polarisation, 67 runs (88 atoms, 18 k-points, spin-polarised): 55 s to 6.8 min each on 16 vCPUs (Intel Xeon), summing to 3.2 h.", "HSE06 single point (88 atoms, 4 k-points, spin-polarised): 6.8 min on 16 vCPUs (Intel Xeon).", "HSE06 DFPT permittivity and Born charges with their ground state (88 atoms, 4 k-points, further k-points of its own for the field's response, spin-polarised): 37 min on 32 vCPUs (Intel Xeon).", "Together these used 143 vCPU-hours."]}}